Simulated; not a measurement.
{"formula": "FePd6Bi", "space_group": "Fm-3m", "property": "orbital make-up of the electronic states", "method": {"name": "r²SCAN, with Löwdin's projections of the states", "program": "our DFT code", "known_error": "In our tests on 61 crystals, our DFT code and VASP agreed within 0.05 eV on a centre and 1 point on a share nine times in ten, but another choice of orbitals often changes a share by 10 to 60% of itself, and typically moves a centre by 0.1 eV, or by 0.3 for an early metal's d and 0.7 for a metal's p."}, "notes": ["Our DFT code projects the states on free atoms' orbitals, made orthogonal by Löwdin's method, and our own script averages over energy, so counts and shares are approximate.", "A shell's centre is the mean energy of the middle 80% of its filled states, over all its element's atoms, and its marks are the means around their 10% and 90% points. Its count includes its share of the bonds, so a formally empty shell has one too.", "Energies are from the Fermi level, and states are counted down to −12 eV, or −17 for Bi 6s and Bi 6p. A shell may have gaps between its marks, so its centre is a mean and needn't be a level. Weight in a distant band can pull a mark far out, and the centre too.", "Densities of states are of both spins, and are converged to about 5%, except beside narrow peaks and in dips. Those at the Fermi level are averaged over about 0.1 eV, so beside a steep edge they take in its tail.", "The rest of the states lies in shells that aren't named, such as most elements' outer s, or in no orbital, as between the atoms. Most metals' empty p shells aren't projected on, so their neighbours' counts and shares take in part of that weight.", "These states are calculated without spin–orbit coupling, which would split Bi 6p.", "The remaining notes are on the crystal's structure and ground state.", "r²SCAN puts the magnetic metals Cr, Fe and Co too low in energy beside many of their compounds, so one that has been made can seem unstable, most of all where that element is among its competing phases.", "r²SCAN can give a metal moments that are too large, or that the real one lacks, and can choose the wrong order."], "structure": {"cell": {"a": 7.967}, "sites": [["Fe", "4a", 0, 0, 0], ["Pd", "24d", 0, 0.25, 0.25], ["Bi", "4b", 0.5, 0.5, 0.5]], "relaxed_in": "r²SCAN", "starting_structure": "a calculated one, made by putting other elements into a structure from the Materials Project or the Crystallography Open Database and relaxing it with the learned potential PET-OMat"}, "values": {"filled_shells": {"Fe 3d": {"electrons_per_atom": 6.3, "centre_eV": -4.04, "lower_mark_eV": -5.4, "upper_mark_eV": -1.1}, "Pd 4d": {"electrons_per_atom": 9.4, "centre_eV": -2.85, "lower_mark_eV": -4.8, "upper_mark_eV": -1.1}, "Bi 6s": {"electrons_per_atom": 1.7, "centre_eV": -11.76, "lower_mark_eV": -12.8, "upper_mark_eV": -2.8}, "Bi 6p": {"electrons_per_atom": 2.9, "centre_eV": -5.13, "lower_mark_eV": -6.5, "upper_mark_eV": -2.5}}, "states_at_the_fermi_level_per_eV_per_atom": 0.18, "mean_states_per_eV_per_atom_in_ranges_from_the_fermi_level": {"−1.5 to 0 eV": 0.94, "−0.3 to 0 eV": 0.36, "0 to 0.3 eV": 0.54, "0 to 1.5 eV": 0.63}, "shares_at_the_fermi_level_percent": {"Pd 4d": 43, "Fe 3d": 24, "Bi 6p": 13, "Bi 6s": 2, "the rest": 18}, "states_at_the_fermi_level_per_eV_per_atom_of_its_element": {"Fe 3d": 0.35, "Pd 4d": 0.1, "Bi 6s": 0.022, "Bi 6p": 0.18}}, "ground_state": {"method": "r²SCAN", "program": "our DFT code", "energy_above_hull_meV_per_atom": 41, "magnetic_order": "antiferromagnetic"}, "notes_on_the_results": {"notes": ["Within 1.5 eV of the Fermi level the density of states, per eV and atom and averaged over about 0.1 eV, is highest (1.57) at the lower end of that range. Within 1.5 eV of the Fermi level it is lowest (0.17) at −0.05 eV."]}, "run_times": {"this_property": ["Our DFT code, r²SCAN single point with density of states (16 atoms, 8×8×8 k-mesh, 14×14×14 k-mesh for the density of states, spin-polarised): 2.0 min on 16 vCPUs (AMD EPYC)."]}}